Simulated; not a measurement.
{"fragment": "Ru(cyclo[C(CHCH3)CHCHCHCH])(dmpd)", "formula": "RuC14H19", "abbreviations": {"dmpd": "2,4-dimethylpentadienyl, C7H11"}, "face": "Ru(0001)", "about": "Part of a network of reactions for the thermal atomic layer deposition of Ru on itself. The slab was cut from the crystal at rev-vdW-DF2's lattice (a = 2.711, c = 4.276 Å), and is 6.4 Å thick, with its lowest 50% of atoms held. In rev-vdW-DF2's tests of this slab with Cl, CO and an adatom, a finer k-mesh than the energies' moved an energy of adsorption by up to 0.01 eV (0.5%), a wider cell (where the site was the same) by 0.01 eV (0.6%), and more held layers by 0.07 eV (3.3%), where the percentages are of those energies' mean size.", "method": "Plane-wave PAW DFT. rev-vdW-DF2 made the structures and vibrations, from starts that learned potentials proposed, and r²SCAN+rVV10, optB88-vdW and RPBE are single points on those structures. optB88-vdW is close kin to rev-vdW-DF2, so their agreement shows little, and RPBE has no dispersion, so it binds large fragments too weakly. A star marks what is adsorbed. Each fragment is alone in its cell on a clean face, where a film that grows is crowded and rough. Energies are electronic, with no zero-point energy unless they say so. The slab is Ru100, with its lowest 50 atoms held, in a cell of 1.59 nm² by 25 Å, with a dipole correction. Its k-mesh is 2×2 shifted for structures and 3×3 shifted for energies, which are extrapolated from a Gaussian smearing of 0.2 eV. Each energy had a search for lower electronic states. rev-vdW-DF2's also tested for a magnet, and the other methods have spin only where it found one. Free molecules and solids were relaxed in rev-vdW-DF2 too, in cells and meshes of their own, and each method has one cutoff for them and the slab. Atoms count as bonded within 1.22 times the sum of their covalent radii plus 0.1 Å, and hollows of different stacking aren't told apart. Wavenumbers are with the slab held still, so by the reduced mass the stretch of a bond to one of its atoms is too low, by up to about half where that atom is much the lighter.", "search": "The learned potential PET-MAD relaxed 64 starts, which were made by docking it at random sites. It then tried 32 changes to the lowest. Another learned potential relaxed 96 more starts. DFT relaxed 5 of the proposed structures. Its state came from none of those searches' starts, but from a second search or a saddle's descent.", "known_errors": ["Against 9 binding energies of H, O and small molecules on Ru, Rh and Ir, derived from measurements, the mean absolute error was 0.33 eV (29% of the mean size) in rev-vdW-DF2, 0.49 (43%) in r²SCAN+rVV10, 0.33 (29%) in optB88-vdW and 0.29 (25%) in RPBE. In rev-vdW-DF2, all of them were too strong. RPBE's error is mostly that of NH₃ and two alkanes, which it binds too weakly or not at all. In rev-vdW-DF2, 7 differences between them of over 0.2 eV (0.61 on average) were 25% off, and 100% had the right sign. So rev-vdW-DF2 missed our pass mark (0.2 eV and 25%, with differences under 50% off and 85% right in sign). Trends between faces are barely tested. No measured case had a halogen, a precursor or a large ligand, or was on Mo or a compound.", "In all 26 whole reactions that were checked against tabulated enthalpies (of metal halides, carbonyls and RuO₄), all four methods put the way from the gaseous precursor to the film too far uphill, by a mean 1.6 to 1.9 eV a molecule (47% to 57% of the mean size). Their spread doesn't show this error, and how it's shared among the steps is unknown.", "A random 75 early fragments were searched again, about three times as hard and from another seed. In rev-vdW-DF2 that found a state over 0.1 eV lower (3% of a mean formation energy) in 6 of them, by at most 0.8 eV. The larger ones among them had had about 50 to 65 starts on PET-MAD, where later ones have 112."], "first_starts_that_became_something_else_on_PET-MAD": {"Ru(cyclo[C(CHCH3)CHCCHCH])(dmpd)* + H*": 2, "Ru(cyclo[CCH(CH3)CH(CH)CHCH])(dmpd)*": 1, "Ru(cyclo[C(CHCH3)CHCHCHCH])(CH3C(CH)CHC(CH2)CH3)* + H*": 1}, "formation_energy_eV": {"reaction": "Ru(solid) + 14 CH4(g) → Ru(cyclo[C(CHCH3)CHCHCHCH])(dmpd)* + 18.5 H2(g)", "rev-vdW-DF2": 10.48, "r²SCAN+rVV10": 11.57, "optB88-vdW": 10.67, "RPBE": 16.13, "range": "5.65 eV, 46% of their mean size (1.09 eV without RPBE)", "signs": "agree"}, "in_rev-vdW-DF2": {"bonded": "Ru to 4 Ru; C to 1 Ru (×7); C to 3 Ru; H to 1 Ru", "bonds_to_the_slab_Å": {"Ru1–Ru(s)": [2.37, 2.46, 2.8, 3.0], "C10–Ru(s)": [2.19], "C12–Ru(s)": [2.19], "C13–Ru(s)": [2.21, 2.31, 2.52], "H15–Ru(s)": [1.9], "C24–Ru(s)": [2.2], "C27–Ru(s)": [2.13], "C29–Ru(s)": [2.35], "C31–Ru(s)": [2.24], "C33–Ru(s)": [2.18]}, "own_bonds_Å": {"Ru1–C2": 2.15, "Ru1–C5": 2.32, "C2–C5": 1.42, "C5–C6": 1.52, "C5–C10": 1.49, "C10–C12": 1.49, "C12–C13": 1.46, "C13–H15": 1.15, "C12–C16": 1.51, "C20–C24": 1.51, "C24–C26": 1.45, "C26–C27": 1.46, "C27–C29": 1.47, "Ru1–C31": 2.22, "C29–C31": 1.46, "Ru1–H32": 1.93, "C31–H32": 1.17, "C26–C33": 1.46, "C31–C33": 1.51}, "bader_charge_e": -0.9, "bader_charges_e": {"Ru1": 0.26, "C2": -0.15, "C5": -0.07, "C6": 0.01, "C10": -0.12, "C12": -0.07, "C13": -0.29, "C16": 0.03, "C20": 0.02, "C24": -0.11, "C26": -0.08, "C27": -0.13, "C29": -0.13, "C31": -0.21, "C33": -0.14}, "work_function_eV": {"clean": 5.29, "with_it": 4.03}, "d_band_centre_of_the_bonded_atoms_when_clean_eV": -1.46, "largest_move_of_a_slab_atom_Å": 0.18, "wavenumbers_cm-1": "68 88 90 107 112 129 144 159 166 182 190 199 211 236 241 248 268 284 295 320 347 360 373 381 426 437 442 453 471 538 563 584 600 624 706 708 728 738 739 772 818 822 825 850 854 877 899 923 934 956 959 972 981 992 1001 1009 1010 1033 1094 1113 1128 1142 1169 1181 1239 1249 1261 1263 1291 1310 1337 1344 1347 1351 1378 1384 1393 1416 1419 1423 1429 1439 1455 2289 2372 2770 2839 2886 2890 2905 2913 2963 2966 2968 2997 3002 3002 3006 3051 3065 3068 3080", "poses_and_their_eV_above_it_on_the_structures_mesh": [["Ru to 4 Ru; C to 1 Ru (×7); C to 3 Ru; H to 1 Ru", 0.0], ["Ru to 3 Ru; C to 3 Ru (×2); C to 1 Ru (×6); H to 1 Ru", 0.72], ["Ru to 4 Ru; C to 2 Ru (×3); H to 1 Ru (×3); C to 1 Ru (×3)", 0.79], ["Ru to 4 Ru; C to 1 Ru (×6); H to 1 Ru (×2); C to 2 Ru", 0.88], ["Ru to 4 Ru; C to 1 Ru (×8)", 1.11]], "structure_Å": "Ru1 0.00 0.00 1.87; C2 0.67 -1.22 3.51; H3 1.68 -1.56 3.27; H4 0.59 -0.67 4.46; C5 -0.45 -1.95 3.05; C6 -1.78 -1.69 3.73; H7 -2.13 -2.59 4.25; H8 -2.57 -1.38 3.03; H9 -1.67 -0.89 4.47; C10 -0.23 -3.18 2.24; H11 0.78 -3.58 2.46; C12 -1.22 -4.29 2.20; C13 -2.58 -4.00 1.75; H14 -3.40 -4.59 2.22; H15 -2.86 -2.89 1.86; C16 -0.99 -5.43 3.17; H17 -1.67 -6.27 2.99; H18 0.04 -5.79 3.11; H19 -1.15 -5.07 4.21; C20 -5.05 3.33 2.86; H21 -4.82 3.08 3.92; H22 -6.03 3.83 2.83; H23 -5.17 2.36 2.34; C24 -3.96 4.19 2.25; H25 -3.93 5.21 2.65; C26 -2.64 3.60 2.13; C27 -1.39 4.35 2.11; H28 -1.30 5.33 2.58; C29 -0.28 3.38 2.13; H30 0.70 3.64 2.54; C31 -0.83 2.03 2.22; H32 -0.36 1.43 3.11; C33 -2.33 2.17 2.15; H34 -2.98 1.46 2.66; Ru(s) -0.04 -2.47 0.17; Ru(s) -1.55 -0.25 -0.02; Ru(s) -0.05 2.18 0.13; Ru(s) 1.45 -0.22 0.01; Ru(s) -1.40 -4.86 0.10; Ru(s) -4.15 -4.90 0.01; Ru(s) -2.81 -2.52 -0.01; Ru(s) -4.14 4.51 0.07; Ru(s) -1.40 4.55 -0.02; Ru(s) -2.76 2.13 0.01"}, "notes_on_the_results": {"doubts": ["It has a ring that lies on the slab, and holds its Ru by only one carbon, so it's well on the way to splitting."]}, "run_times": ["a search for a fragment's poses with the learned potential PET-MAD (134 atoms): 607 s on 16 vCPUs (AMD EPYC).", "relaxations with a learned potential, and not DFT (134 atoms): 30 s on one shared H100.", "rev-vdW-DF2 relaxation of a slab, 6 runs (100 to 134 atoms): 82 to 1,279 s each on 16 vCPUs (AMD EPYC, Intel Xeon).", "rev-vdW-DF2 single point on a slab, with a search for lower electronic states, 3 runs (100 to 134 atoms): 47 to 3,544 s each on 16 vCPUs (AMD EPYC, Intel Xeon).", "r²SCAN+rVV10 single point on a slab, with a search for lower electronic states, 2 runs (100 to 134 atoms): 266 to 465 s each on 16 vCPUs (AMD EPYC).", "optB88-vdW single point on a slab, with a search for lower electronic states, 2 runs (100 to 134 atoms): 78 to 427 s each on 16 vCPUs (AMD EPYC, Intel Xeon).", "RPBE single point on a slab, with a search for lower electronic states, 2 runs (100 to 134 atoms): 54 to 105 s each on 16 vCPUs (AMD EPYC).", "rev-vdW-DF2 force constants of an adsorbate by finite differences in the DFT code, 6 runs (134 atoms): 1,217 to 3,527 s each on 16 vCPUs (AMD EPYC, Intel Xeon)."]}